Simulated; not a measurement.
{"formula": "CdZnS2", "space_group": "Pmc2_1", "property": "vacancy", "of": {"defect": "Cd vacancy", "charge": 0}, "method": {"name": "r²SCAN supercell, relaxed in a fixed cell", "program": "dft", "known_error": "In 25 pure metals the vacancy's energy was 0.3 eV from the measured one on average and up to 1.1 eV off, and five vacancies other than O's in compounds with a gap were 0.2 to 1.1 eV too low; no alloy or metallic compound was checked, and of magnetic compounds only two oxides, whose O vacancies were 0.3 and 0.9 eV too high."}, "notes": ["It is in a supercell of 64 atoms that repeats every 12.4 Å.", "In the compound the chemical potential of Cd is at most its element's, and wherever it is lower, the vacancy costs less by as much.", "Only the neutral defect was calculated, though in a crystal with a gap a charged one may cost less.", "The remaining notes are on the crystal's structure and ground state.", "The gap in r²SCAN is typically 20 to 30% too narrow, by our tests."], "caution": "Some of these results are doubtful; see the notes after them.", "values": {"formation_energy_with_its_atom_put_in_its_element_eV": 4.26, "element_as": "hcp Cd (space group P6_3/mmc)", "change_of_net_moment_muB": 0.0}, "structure": {"cell": {"a": 3.951, "b": 6.937, "c": 6.516}, "sites": [["Cd", "2a", 0, 0.1718, 0], ["Zn", "2b", 0.5, 0.338, 0.4961], ["S", "2a", 0, 0.1803, 0.3903], ["S", "2b", 0.5, 0.3533, 0.8548]], "relaxed_in": "r²SCAN", "starting_structure": "a calculated one from the Alexandria database"}, "ground_state": {"method": "r²SCAN", "program": "dft", "energy_above_hull_meV_per_atom": 13, "magnetic_order": "none"}, "notes_on_the_results": {"notes": ["With no atom moved, it would take 4.65 eV in a run without spin, and perhaps far less with spin.", "Relaxing moves the nearest atoms: 4 S by 0.15 to 0.65 Å inwards. That counts only the distance from the site, and the whole move is up to 1.10 Å. The distances that shorten by 0.4 Å or more, to under 3.6 Å, are 1 S–S from 4.20 to 2.12 Å, 1 Zn–Zn from 3.95 to 3.46 Å and 1 S–S from 3.95 to 3.50 Å. One further Zn atom moves by 0.6 Å.", "The crystal's gap in r²SCAN is 2.01 eV, and the vacancy leaves no level deep in it, and no free electrons or holes.", "A learned potential (PET-OMat) gave DFT its first guess, and found no other low minimum by pushing the atoms around this vacancy. Four further starting structures for DFT had a new bond between two of the vacancy's anions. One of those gave the lowest form. Also relaxed: the same site from its first guess, 0.09 eV higher (its largest move is S's 0.19 Å); the same site from a starting structure with bonded anions, 0.22 eV higher (its largest move is S's 1.31 Å and its shortest new contact is S–S at 2.13 Å); the same site from a starting structure with bonded anions, 0.29 eV higher (its largest move is S's 1.77 Å, its shortest new contact is S–S at 2.10 Å and its highest filled level lies about 0.4 eV above the valence band)."]}, "run_times": {"this_property": ["The learned potential PET-OMat, relaxations of a supercell with a vacancy (63 atoms, 1 defect position): 53 s on 16 vCPUs (AMD EPYC).", "r²SCAN relaxation in a fixed cell, 7 runs (4 k-points): from 17 s (63 atoms, 4 steps) to 52 s (63 atoms, 9 steps) on 16 vCPUs (AMD EPYC), summing to 4.0 min.", "r²SCAN single point, 13 runs (63 atoms): from 26 s (4 k-points, spin-polarised) to 73 s (16 k-points, spin-polarised) on 16 vCPUs (AMD EPYC), summing to 7.2 min.", "r²SCAN single point, 3 runs: from 6 s (8 atoms, 32 k-points) to 58 s (63 atoms, 4 k-points) on 4 vCPUs (AMD EPYC), summing to 76 s.", "Together these used 3.3 vCPU-hours.", "Its runs, timed or not, include those on the perfect crystal, but not any shared ones behind its element's energy."]}}